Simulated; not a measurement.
{"formula": "Cs2AgCuF6", "space_group": "I4/mmm", "property": "relaxed structure and formation energy", "method": {"name": "r²SCAN", "program": "dft", "known_error": "On oxides and halides in our tests, it missed measured formation enthalpies by 0.07 eV per atom and volumes by 1% on average. Its competing phases and elements may have used any of our builds. Put on one zero, their energies agreed within 0.13 meV per atom in nine of ten, but about one magnetic run in fifty ended in another state."}, "notes": ["The hull is built from a list of measured and predicted phases of these elements, in the same method. Most of those were relaxed by a learned potential and then loosely by DFT, which in a few left the potential's cell as it was.", "In our tests the cohesive energies of 22 transition metals missed by 0.4 eV per atom on average, and a compound carries its elements' errors in proportion.", "A label such as F1 counts that element's sites, in the structure's order.", "The formation energy is relative to bcc Cs, fcc Ag, fcc Cu and F₂ molecules.", "Its gap is called direct or indirect in the zone of the magnetic cell, which is twice as large as the crystal's primitive cell and folds its bands.", "r²SCAN can choose the wrong magnetic order, or give one to a crystal that really has none."], "caution": "Some of these results are doubtful; see the notes after them.", "structure": {"cell": {"a": 6.174, "c": 8.561}, "sites": [["Cs", "4d", 0, 0.5, 0.25], ["Ag", "2a", 0, 0, 0], ["Cu", "2b", 0, 0, 0.5], ["F", "4e", 0, 0, 0.2718], ["F", "8h", 0.2784, 0.2784, 0]], "relaxed_in": "r²SCAN", "before_relaxation": {"source": "a calculated one from the Open Quantum Materials Database", "space_group": "I4/mmm", "cell": {"a": 5.998, "c": 8.728}, "sites": [["Cs", "4d", 0, 0.5, 0.25], ["Ag", "2a", 0, 0, 0], ["Cu", "2b", 0, 0, 0.5], ["F", "4e", 0, 0, 0.2528], ["F", "8h", 0.2719, 0.2719, 0]]}}, "values": {"formation_energy_eV_per_atom": -2.24, "energy_above_hull_meV_per_atom": 0, "cohesive_energy_eV_per_atom": 3.58, "band_gap_eV": 0.67, "gap_is_direct": true, "least_direct_gap_eV": 0.67, "density_g_per_cm3": 5.61, "volume_Å3_per_atom": 16.31, "magnetic_order": "antiferromagnetic", "kind_of_order_is_decided_in_this_method": true, "net_moment_μB_per_formula_unit": 0.0, "dimensions_of_bonding": 3, "is_polar": false, "nearest_neighbours_Å": {"Cu–F": 1.94, "Ag–F": 2.33, "Cs–F": 3.07}, "neighbours": {"Cs": "12 F (8 at 3.07 and 4 at 3.09 Å) [CsF₁₂ cuboctahedron]", "Ag": "6 F (2 at 2.33 and 4 at 2.43 Å) [AgF₆ octahedron]", "Cu": "6 F (4 at 1.94 and 2 at 1.95 Å) [CuF₆ octahedron]", "F1": "1 Cu at 1.95 Å, 1 Ag at 2.33 Å (Cu–F–Ag 180°) and 4 Cs at 3.09 Å", "F2": "1 Cu at 1.94 Å, 1 Ag at 2.43 Å (Cu–F–Ag 180°) and 4 Cs at 3.07 Å"}, "shortest_distances_of_other_pairs_Å": {"Cs–Ag": 3.76, "Cs–Cu": 3.76}, "lowest_mixture_of_other_formulas": [{"formula": "Cs4Ag3CuF12", "space_group": "Im-3m", "share_of_atoms": 0.667, "formation_energy_eV_per_atom": -2.166, "structure_is_from": "Alexandria"}, {"formula": "CsCuF3", "space_group": "I4/mcm", "share_of_atoms": 0.333, "formation_energy_eV_per_atom": -2.352, "structure_is_by_analogy": true}], "energy_above_that_mixture_meV_per_atom": -12}, "notes_on_the_results": {"notes": ["DFT reaches this structure both by itself and after a learned potential has taken the relaxation's first steps. No distortion of lower symmetry was looked for, except any that an order of spins or orbitals brings, so the crystal may be unstable against one.", "Through its 6 F, Ag shares corners with 6 Cu. Through its 6 F, Cu shares corners with 6 Ag. That count leaves out Cs.", "Against the structure on which the magnetic orders were first compared, the lowest one's relaxation strains the crystal by up to 1.0%.", "The starting and relaxed structures are both distorted forms of one more symmetric crystal, but about different axes of it. So the two cells' axes are turned against each other, and their lengths and sites can't be compared one by one. The given structure, and any values by direction, are those of one domain of that distortion. A mixture of domains, or warmth, could average the distortion out.", "Without a U, the gap in r²SCAN of a compound with moments on an open d shell can be several times too narrow."]}, "run_times": {"relaxation_and_ground_state": ["The learned potential PET-MAD, first guess at the structure, which DFT may not use (10 atoms): 10 s on 4 vCPUs (AMD EPYC).", "r²SCAN single point (10 atoms, 75 k-points, spin-polarised): 16 s on 4 vCPUs (AMD EPYC).", "r²SCAN relaxation, 9 runs (spin-polarised): from 9 s (10 atoms, 5×5×5 k-mesh, 6 steps) to 31 s (20 atoms, 72 k-points, 9 steps) on 16 vCPUs (AMD EPYC), summing to 2.3 min.", "r²SCAN single point, 20 runs: from 6 s (10 atoms, 200 k-points, light settings) to 22 s (10 atoms, 8×8×8 k-mesh, spin-polarised) on 4 vCPUs (AMD EPYC), summing to 4.1 min.", "r²SCAN single point, 10 runs (20 atoms, spin-polarised): from 7 s (108 k-points) to 17 s (108 k-points, light settings) on 16 vCPUs (AMD EPYC), summing to 1.8 min.", "r²SCAN single point with band energies, 2 runs (20 atoms, 108 k-points, spin-polarised): 14 s (bands at 29 k-points) and 28 s (bands at 92 k-points) on 16 vCPUs.", "Together these used 94 vCPU-minutes."]}}